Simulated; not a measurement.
{"formula": "Ba2MgAsP", "space_group": "Cmc2_1", "property": "electric field gradients and quadrupole couplings", "method": {"name": "r²SCAN+rVV10", "program": "dft", "known_error": "In our tests on 74 crystals, 83 quadrupole couplings of various elements lay typically 10% from the measured ones, and within 25% four times in five, though small ones can be far off."}, "notes": ["The gradients are for atoms at rest. Vzz is the tensor's principal value of largest size. A coupling is the size of eQVzz/h, for the isotope's tabulated quadrupole moment Q (Stone, IAEA, INDC(NDS)-0833, 2021). A site's number counts its element's sites in the structure's order.", "The remaining notes are on the crystal's structure and ground state.", "The gap in r²SCAN+rVV10 is typically 20 to 30% too narrow, by our tests."], "structure": {"cell": {"a": 4.539, "b": 17.186, "c": 7.99}, "sites": [["Ba", "4a", 0, 0.0417, 0], ["Ba", "4a", 0, 0.2008, 0.3191], ["Mg", "4a", 0, 0.4087, 0.1383], ["As", "4a", 0, 0.1686, 0.7116], ["P", "4a", 0, 0.4466, 0.8044]], "relaxed_in": "r²SCAN+rVV10", "starting_structure": "a calculated one, made by putting other elements into a structure from the Materials Project or the Crystallography Open Database and relaxing it with the learned potential PET-OMat"}, "values": {"sites": {"Ba1": {"Vzz_1e21_V_per_m2": 11.2, "asymmetry": 0.18, "isotope": "137Ba", "quadrupole_coupling_size_MHz": 64.0, "highest_NQR_line_MHz": 32.2}, "Ba2": {"Vzz_1e21_V_per_m2": 12.6, "asymmetry": 0.45, "isotope": "137Ba", "quadrupole_coupling_size_MHz": 71.8, "highest_NQR_line_MHz": 37.1}, "Mg": {"Vzz_1e21_V_per_m2": -0.7, "asymmetry": 0.74, "isotope": "25Mg", "quadrupole_coupling_size_MHz": 3.36, "highest_NQR_line_MHz": 0.928}, "As": {"Vzz_1e21_V_per_m2": -5.44, "asymmetry": 0.38, "Vzz_axis": "at 84° to its shortest bond (to Mg)", "isotope": "75As", "quadrupole_coupling_size_MHz": 40.9, "highest_NQR_line_MHz": 21.0}, "P": {"Vzz_1e21_V_per_m2": 3.51, "asymmetry": 0.77}}}, "ground_state": {"method": "r²SCAN+rVV10", "program": "dft", "energy_above_hull_meV_per_atom": 9, "magnetic_order": "none"}, "notes_on_the_results": {"notes": ["By Löwdin's projections, As's p orbital along the axis of Vzz holds 1.44 electrons, and the two across it 1.45 each on average. These counts move charge from anions to cations, so they compare only between sites with like neighbours, and to about 0.03 electron. In our tests an imbalance of under 0.2 electron followed the gradient poorly."]}, "run_times": {"this_property": ["r²SCAN+rVV10 single point with electric field gradients (10 atoms, 144 k-points): 29 s on 4 vCPUs (AMD EPYC).", "r²SCAN+rVV10 single point (10 atoms, 144 k-points): 40 s on 4 vCPUs (AMD EPYC).", "Together these used 4.6 vCPU-minutes."]}}